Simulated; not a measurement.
{"formula": "AcFe2RhO6(O2)", "space_group": "P2/m", "property": "band gap", "method": {"name": "HSE06, without phonons or spin–orbit coupling", "program": "dft", "known_error": "In our tests on 44 magnetic insulators of 3d metals, HSE06 missed the measured gap, mostly an edge of absorption, by 0.7 eV on average, and was usually too wide."}, "notes": ["Whether the gap is direct is judged in the zone of the magnetic cell, which is twice as large as the crystal's primitive cell and folds its bands.", "Spin–orbit coupling, which is left out, may change this gap.", "An atomic sphere holds only a third to three quarters of a 4d or 5d ion's spin.", "The remaining notes are on the crystal's structure and ground state.", "The magnetic orders were compared without spin–orbit coupling, which is strong on Rh, and can change which is lowest.", "r²SCAN+U can choose the wrong magnetic order, or give one to a crystal that really has none."], "caution": "Some of these results are doubtful; see the notes after them.", "values": {"band_gap_eV": 1.29, "gap_type": "direct", "least_direct_gap_eV": 1.29, "band_gap_with_spin_orbit_eV": null, "sizes_of_the_largest_moments_within_atomic_spheres_μB": {"Fe": 3.73, "Rh": 0.53, "O": 0.28}}, "structure": {"cell": {"a": 4.553, "b": 7.01, "c": 5.168, "beta": 104.2}, "sites": [["Fe", "2i", 0, 0.2903, 0], ["Rh", "1g", 0.5, 0, 0.5], ["Ac", "1h", 0.5, 0.5, 0.5], ["O", "2m", 0.1166, 0, 0.6095], ["O", "2n", 0.108, 0.5, 0.7938], ["O", "4o", 0.3444, 0.1996, 0.237]], "relaxed_in": "r²SCAN+U (U = 2.5 eV on Fe)", "starting_structure": "a calculated one from the Alexandria database"}, "ground_state": {"method": "r²SCAN+U", "program": "dft", "energy_above_hull_meV_per_atom": 185, "band_gap_eV": 0.09, "band_gap_with_spin_orbit_eV": 0.08, "magnetic_order": "antiferromagnetic"}, "notes_on_the_results": {"notes": ["HSE06 can hold up moments and open a false gap in a compound of a 4d or 5d metal that is really a metal, as many ruthenates and molybdates are.", "HSE06 with spin–orbit coupling isn't set up here for magnets. The change that the coupling makes in r²SCAN+U would leave a gap of 1.28 eV, but what it does to this partly filled shell there needn't hold in HSE06.", "The remaining notes are on the crystal's structure and ground state.", "The crystal's relaxation began in space group P-1 with 12 atoms in the primitive cell, and ended within 0.03 Å of the higher symmetry of space group P2/m."]}, "run_times": {"this_property": ["HSE06 single point with band energies, 2 runs (24 atoms, 16 k-points, spin-polarised): 38 s (bands at 5 k-points) and 44 s (bands at 7 k-points) on 32 vCPUs (AMD EPYC)."]}}